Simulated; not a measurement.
{"formula": "Y3RuPt2", "space_group": "Cmmm", "property": "Bader charges", "method": {"name": "r²SCAN, with Bader's analysis of the density", "program": "our DFT code", "known_error": "In our tests on over 100 crystals, our DFT code's and VASP's mean charges of an element differed by 0.01 e in the median, and by about 0.3 e at most, in perchlorates, where our DFT code's match a calculation with all the electrons."}, "notes": ["Sites are numbered by element in the order of the structure's list, and are given only where an element's atoms differ by 0.05 e or more.", "A Bader charge is not an oxidation state: in a salt it's usually smaller, and in an alloy it also counts how the atoms share the space.", "Our own script averages the atoms' charges, and gives any maximum of the density on a bond between two like atoms of a non-metal or metalloid to those atoms.", "Electrons between the atoms, as in an electride, count as an atom's unless the density has a maximum there.", "The values leave out spin–orbit coupling."], "values": {"mean_charges_e": {"Y": 1.67, "Ru": -1.53, "Pt": -1.75}, "charges_of_unlike_sites_e": {"Pt1": -1.9, "Pt2": -1.64, "Pt3": -1.72}, "mean_basin_volumes_Å3": {"Y": 14.3, "Ru": 25.5, "Pt": 27.4}}, "structure": {"cell": {"a": 4.863, "b": 14.572, "c": 6.959}, "sites": [["Y", "4k", 0, 0, 0.2479], ["Y", "8n", 0, 0.3317, 0.2458], ["Ru", "4i", 0, 0.1671, 0], ["Pt", "2b", 0.5, 0, 0], ["Pt", "2c", 0.5, 0, 0.5], ["Pt", "4j", 0, 0.1655, 0.5]], "relaxed_in": "r²SCAN", "starting_structure": "a calculated one from the Alexandria database"}, "ground_state": {"method": "r²SCAN", "program": "our DFT code", "energy_above_hull_meV_per_atom": 37, "magnetic_order": "none"}, "run_times": {"this_property": ["Our DFT code, r²SCAN single point with Bader charges (12 atoms, 360 k-points): 20 s on 16 vCPUs (Intel Xeon)."]}}